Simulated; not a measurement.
{"material": "amorphous SiO₂/largely crystalline HfO₂ with an oxide layer of 50% Li and 50% Lu", "family": "dipole layers between amorphous silica and largely crystalline hafnia", "design": {"dopant": "Li", "codopant": "Lu", "share": 50}, "added_cations_1e14_per_cm2": {"Li": 3.63, "Lu": 3.63}, "method": "Learned potentials made this structure. NEP89 quenched the two films, and PET-MAD relaxed them, and then, with every mass set to 25 u, melted the middle of the stack at 5000 K, held it at 3200 K for 4.5 ps, cooled it to 1400 K in 9 ps and then to 100 K, and relaxed it. r²SCAN at 500 eV (PAW, Γ point, dipole correction) then relaxed it for up to 12 steps, towards 0.12 eV/Å. Atoms tagged 0 stayed where the potentials put them, and those tagged 2 moved as one body. The undoped stacks' and crystalline oxides' values were calculated beforehand in the DFT code, with the same PAW files. A threshold shift is the vacuum step of a blank, which is the same stack with a layer of HfO₂, less this stack's.", "check_against_measurements": "This method missed its check: for six elements, differences between mean shifts were 0.32 V off, where 0.25 was allowed and predicting no change gives 0.44. That supports a large change's direction, and not its size. The other quantities are unchecked. No measured shift was compared for Li. No measured shift was compared for Lu.", "limits": "There is no silicon channel, gate metal or fixed charge, and the layer was put at the interface by hand. The potentials have no explicit long-range electrostatics. PET-MAD's energies favour large dipoles more than r²SCAN's do, so it probably exaggerates differences between layers. The slab's free faces can set its gap. The melt's height is fixed by an assumed volume for each oxide, which the added thickness mostly repeats.", "note": "This is one small glass. Its step scatters from glass to glass by 0.6 to 1.2 V, depending on the layer, so only the mean of many is a prediction. A state's shares are as the DFT code divides it among the atoms, and another division would give other shares.", "zero_of_the_shifts": "The blank only adds HfO₂ to HfO₂, which should shift nothing, yet its vacuum step lies 0.26 ± 0.05 V from that of the stack with no layer, for an unknown cause. So the zero of these shifts is unsure by about that much, and those from the blank were mostly more negative than the measured ones.", "threshold_shift_of_all_cells_V": {"mean": -0.632, "standard_error": 0.084, "cells": 128, "mean_from_the_stack_with_no_layer": -0.367}, "r2SCAN": {"vacuum_step_hafnia_less_silica_eV": -0.66, "slab_gap_eV": 4.195, "highest_filled_state_shares": {"Si": 0.0, "O": 0.93, "Hf": 0.05, "Li": 0.01, "Lu": 0.01}, "lowest_empty_state_shares": {"Si": 0.0, "O": 0.41, "Hf": 0.58, "Li": 0.0, "Lu": 0.01}, "threshold_shift_V": -0.884, "largest_force_left_eV_per_angstrom": 0.059, "dopants": {"Li": {"effective_coordination_number": 2.9, "oxygen_bond_angstrom": 1.953, "share_of_its_oxygens_on_Si": 0.5, "share_of_its_oxygens_on_Hf": 0.58}, "Lu": {"effective_coordination_number": 5.03, "oxygen_bond_angstrom": 2.218, "share_of_its_oxygens_on_Si": 0.26, "share_of_its_oxygens_on_Hf": 0.74}}, "Si_O_Si_bridges": 45, "oxygens_on_one_Si": 6, "O_O_bonds": 0}, "structure_from_the_learned_potentials": {"cell_angstrom": [10.5, 10.5, 28.0], "elements": "Si O Si Si Si O O O O Si O O Si O O O O O Si O O Si O O Si Si O Si O Si O O O O Si O O Si O Si O O O Si Si O Si Si Si O Si O O O Si O O O O O O O O Si O O O O O Si O O Hf O Hf O O O O O O Hf O O O Hf Hf O Hf O O Hf Hf Hf O O Hf O Hf O O Hf Hf Hf O Hf O O O Hf O O Hf Hf Hf O O O O O O Hf O O Hf O O O O O O O O O O Hf O O Hf Hf O O O O O Li O O Li Li O O Lu O Li Lu Lu O Lu O", "tags": "0000100111000100000111001101100111011011100001101100001110011011110010002212121222122121222221112111211221222211221221211221112222211111121111111111111111111111", "positions_angstrom": [[8.664, 9.329, 6.13], [10.185, 8.838, 6.069], [7.684, 6.596, 5.983], [7.259, 2.282, 8.408], [7.983, 8.282, 11.446], [2.057, 10.131, 6.051], [5.978, 1.662, 7.615], [2.68, 5.239, 11.01], [4.134, 7.144, 12.192], [2.851, 2.402, 8.958], [9.453, 3.037, 5.136], [3.985, 9.291, 7.526], [4.941, 5.082, 6.156], [9.981, 10.236, 9.625], [10.035, 4.465, 7.385], [1.264, 8.725, 8.114], [8.048, 9.364, 7.65], [1.68, 3.224, 8.182], [7.469, 8.053, 8.449], [1.02, 8.433, 13.554], [3.648, 7.311, 9.519], [2.185, 0.702, 11.304], [6.226, 5.941, 5.64], [8.746, 0.332, 5.519], [5.304, 4.406, 9.072], [3.893, 6.351, 10.84], [8.416, 2.32, 7.293], [8.828, 0.491, 10.438], [4.215, 3.226, 9.153], [5.539, 1.998, 6.069], [4.389, 0.881, 5.799], [6.299, 5.819, 14.251], [0.706, 8.12, 10.749], [7.762, 1.258, 9.531], [3.386, 0.126, 6.84], [2.544, 2.086, 10.531], [0.415, 5.01, 9.789], [2.026, 5.938, 6.003], [7.992, 9.974, 11.413], [4.866, 10.311, 11.501], [6.781, 3.706, 9.048], [6.88, 1.986, 5.146], [7.811, 8.13, 5.381], [4.512, 8.522, 8.827], [0.859, 4.606, 8.299], [9.178, 1.683, 11.54], [10.445, 2.248, 12.478], [1.22, 8.806, 6.493], [1.09, 4.994, 11.269], [5.165, 5.302, 10.434], [9.922, 4.499, 5.756], [8.8, 5.603, 5.36], [1.813, 5.718, 7.604], [5.887, 7.891, 8.308], [0.315, 7.71, 12.313], [0.673, 3.567, 11.91], [3.344, 10.459, 12.134], [4.932, 5.23, 7.759], [3.539, 5.602, 5.537], [1.951, 10.214, 10.07], [0.159, 10.348, 17.669], [0.9, 5.006, 5.24], [4.855, 9.535, 10.066], [0.797, 9.233, 9.587], [8.194, 7.977, 9.866], [6.792, 7.351, 11.9], [4.967, 3.49, 5.845], [1.839, 7.519, 5.75], [9.229, 7.945, 12.391], [8.409, 1.913, 5.722], [7.998, 6.759, 7.597], [3.024, 1.074, 8.084], [6.216, 5.263, 21.338], [7.327, 3.513, 21.048], [4.02, 8.446, 16.602], [10.048, 0.011, 20.85], [9.835, 2.476, 13.919], [7.658, 1.764, 22.862], [0.776, 3.018, 16.544], [4.849, 1.761, 22.814], [10.048, 3.506, 20.846], [3.551, 0.01, 22.437], [0.551, 6.099, 12.296], [2.079, 0.01, 21.045], [7.329, 0.016, 21.048], [9.69, 7.234, 18.563], [0.964, 1.76, 21.327], [2.738, 4.393, 18.44], [0.966, 8.761, 21.33], [2.407, 8.762, 22.86], [2.406, 1.763, 22.853], [8.803, 3.511, 22.435], [0.965, 5.259, 21.328], [0.802, 3.473, 18.417], [3.707, 1.485, 18.377], [6.204, 7.685, 16.724], [6.216, 8.765, 21.336], [2.075, 7.404, 16.808], [6.222, 6.973, 18.521], [5.928, 4.995, 19.24], [4.8, 0.014, 20.854], [2.361, 6.717, 18.574], [9.566, 2.22, 15.912], [8.803, 0.013, 22.437], [7.66, 5.262, 22.864], [7.184, 10.221, 15.804], [10.101, 1.762, 22.806], [4.85, 5.262, 22.813], [2.078, 7.011, 21.046], [6.213, 1.764, 21.337], [4.12, 8.152, 14.679], [9.239, 0.226, 15.596], [3.552, 7.01, 22.438], [3.549, 3.511, 22.437], [9.174, 0.211, 18.838], [10.046, 7.01, 20.846], [4.849, 8.76, 22.81], [8.115, 5.962, 18.308], [2.406, 5.26, 22.859], [7.302, 8.678, 14.578], [6.13, 1.994, 19.23], [8.805, 7.011, 22.438], [7.659, 8.767, 22.864], [1.164, 1.713, 19.249], [2.153, 0.036, 18.263], [0.586, 5.524, 19.01], [4.798, 7.011, 20.853], [10.101, 5.259, 22.803], [4.798, 3.511, 20.855], [2.078, 3.512, 21.042], [10.101, 8.756, 22.806], [6.841, 1.403, 14.821], [5.59, 3.621, 17.022], [6.129, 8.817, 19.292], [7.454, 0.239, 17.8], [5.783, 7.668, 13.678], [2.389, 9.954, 16.378], [7.328, 7.014, 21.054], [5.394, 0.118, 18.583], [4.484, 3.388, 18.662], [9.685, 7.678, 16.643], [5.418, 1.308, 11.286], [3.677, 9.326, 18.583], [1.143, 8.372, 19.172], [5.247, 10.18, 16.613], [4.954, 3.045, 11.581], [5.727, 9.732, 12.72], [9.28, 2.426, 18.19], [6.599, 5.222, 12.379], [2.942, 8.428, 13.27], [0.997, 1.01, 12.345], [4.255, 6.808, 18.027], [7.53, 3.773, 18.19], [6.357, 3.331, 12.86], [7.897, 7.229, 15.806], [6.396, 3.797, 14.978], [6.988, 1.327, 12.732], [8.772, 8.813, 19.169], [0.482, 9.055, 15.737], [8.194, 3.66, 16.079]]}, "structure_after_r2SCAN": {"cell_angstrom": [10.5, 10.5, 28.0], "elements": "Si O Si Si Si O O O O Si O O Si O O O O O Si O O Si O O Si Si O Si O Si O O O O Si O O Si O Si O O O Si Si O Si Si Si O Si O O O Si O O O O O O O O Si O O O O O Si O O Hf O Hf O O O O O O Hf O O O Hf Hf O Hf O O Hf Hf Hf O O Hf O Hf O O Hf Hf Hf O Hf O O O Hf O O Hf Hf Hf O O O O O O Hf O O Hf O O O O O O O O O O Hf O O Hf Hf O O O O O Li O O Li Li O O Lu O Li Lu Lu O Lu O", "tags": "0000100111000100000111001101100111011011100001101100001110011011110010002212121222122121222221112111211221222211221221211221112222211111121111111111111111111111", "positions_angstrom": [[8.664, 9.329, 6.13], [10.185, 8.838, 6.069], [7.684, 6.596, 5.983], [7.259, 2.282, 8.408], [7.96, 8.298, 11.435], [2.057, 10.131, 6.051], [5.978, 1.662, 7.615], [2.696, 5.211, 10.936], [4.068, 7.192, 12.097], [2.85, 2.401, 8.958], [9.453, 3.037, 5.136], [3.985, 9.291, 7.526], [4.941, 5.082, 6.156], [9.999, 10.269, 9.494], [10.035, 4.465, 7.385], [1.264, 8.725, 8.114], [8.048, 9.364, 7.65], [1.68, 3.224, 8.182], [7.469, 8.053, 8.449], [0.951, 8.52, 13.422], [3.623, 7.305, 9.452], [2.178, 0.701, 11.324], [6.226, 5.941, 5.64], [8.746, 0.332, 5.519], [5.309, 4.404, 9.066], [3.875, 6.354, 10.774], [8.416, 2.32, 7.293], [8.86, 0.491, 10.348], [4.218, 3.225, 9.167], [5.539, 1.998, 6.069], [4.389, 0.881, 5.799], [6.201, 5.857, 14.108], [0.578, 8.091, 10.676], [7.705, 1.198, 9.497], [3.386, 0.126, 6.84], [2.506, 2.068, 10.512], [0.401, 4.994, 9.789], [2.026, 5.938, 6.003], [8.127, 9.988, 11.417], [4.884, 10.363, 11.469], [6.793, 3.712, 9.036], [6.88, 1.986, 5.146], [7.811, 8.13, 5.381], [4.512, 8.522, 8.827], [0.859, 4.606, 8.299], [9.277, 1.766, 11.3], [10.427, 2.265, 12.392], [1.22, 8.806, 6.493], [1.117, 4.991, 11.252], [5.172, 5.329, 10.402], [9.922, 4.499, 5.756], [8.8, 5.603, 5.36], [1.813, 5.718, 7.604], [5.887, 7.891, 8.308], [0.254, 7.691, 12.25], [0.724, 3.583, 11.936], [3.371, 10.504, 12.141], [4.932, 5.23, 7.759], [3.539, 5.602, 5.537], [1.935, 10.157, 10.139], [-0.023, 10.384, 17.469], [0.9, 5.006, 5.24], [4.83, 9.549, 10.052], [0.775, 9.233, 9.566], [8.204, 8.007, 9.854], [6.703, 7.413, 11.803], [4.967, 3.49, 5.845], [1.839, 7.519, 5.75], [9.156, 7.794, 12.375], [8.409, 1.913, 5.722], [7.998, 6.759, 7.597], [3.024, 1.074, 8.084], [6.028, 5.288, 21.106], [7.14, 3.538, 20.816], [3.826, 8.486, 16.403], [9.861, 0.036, 20.618], [9.599, 2.45, 13.729], [7.471, 1.789, 22.63], [0.573, 3.037, 16.323], [4.662, 1.786, 22.582], [9.86, 3.531, 20.614], [3.364, 0.036, 22.205], [0.624, 6.111, 12.28], [1.892, 0.035, 20.813], [7.142, 0.041, 20.816], [9.483, 7.225, 18.365], [0.776, 1.786, 21.095], [2.543, 4.404, 18.196], [0.778, 8.786, 21.097], [2.22, 8.787, 22.627], [2.219, 1.788, 22.621], [8.616, 3.536, 22.203], [0.778, 5.284, 21.096], [0.624, 3.503, 18.19], [3.529, 1.509, 18.172], [5.982, 7.69, 16.511], [6.029, 8.79, 21.104], [1.876, 7.459, 16.583], [6.003, 6.993, 18.304], [5.722, 5.013, 19.02], [4.612, 0.039, 20.622], [2.154, 6.75, 18.339], [9.348, 2.242, 15.759], [8.615, 0.038, 22.204], [7.473, 5.287, 22.632], [7.004, 10.264, 15.591], [9.914, 1.787, 22.574], [4.662, 5.287, 22.58], [1.89, 7.036, 20.814], [6.026, 1.789, 21.105], [3.993, 8.224, 14.491], [9.054, 0.248, 15.408], [3.365, 7.035, 22.206], [3.362, 3.536, 22.205], [8.978, 0.212, 18.631], [9.859, 7.035, 20.614], [4.662, 8.786, 22.577], [7.902, 5.99, 18.097], [2.219, 5.286, 22.626], [7.248, 8.664, 14.472], [5.965, 2.029, 19.002], [8.618, 7.036, 22.205], [7.472, 8.792, 22.631], [0.985, 1.754, 19.023], [1.965, 0.059, 18.084], [0.389, 5.549, 18.776], [4.611, 7.036, 20.621], [9.914, 5.284, 22.571], [4.611, 3.536, 20.622], [1.891, 3.538, 20.809], [9.914, 8.781, 22.573], [6.726, 1.5, 14.647], [5.404, 3.638, 16.822], [5.946, 8.842, 19.057], [7.269, 0.258, 17.572], [5.695, 7.709, 13.591], [2.222, 9.997, 16.198], [7.14, 7.04, 20.821], [5.212, 0.146, 18.36], [4.29, 3.41, 18.449], [9.529, 7.67, 16.46], [5.419, 1.353, 11.208], [3.503, 9.355, 18.376], [0.97, 8.423, 18.949], [5.07, 10.204, 16.391], [4.92, 3.082, 11.497], [5.779, 9.787, 12.654], [9.082, 2.426, 17.968], [6.588, 5.317, 12.251], [2.865, 8.533, 13.097], [0.99, 1.027, 12.366], [4.041, 6.824, 17.815], [7.336, 3.797, 18.001], [6.368, 3.432, 12.669], [7.769, 7.215, 15.66], [6.231, 3.837, 14.808], [7.066, 1.473, 12.588], [8.59, 8.826, 18.948], [0.319, 9.082, 15.581], [8.023, 3.729, 15.904]]}, "run_times": ["melt and quench of 2 cells with the learned potential PET-MAD, 64 runs (160 atoms): 1,886 to 5,383 s each on 4 vCPUs (AMD EPYC, Intel Xeon).", "r²SCAN relaxation, 128 runs (160 atoms): 102 to 1,441 s each on 16 vCPUs (AMD EPYC, Intel Xeon).", "HSE06 single point, 4 runs (160 atoms): 375 to 519 s each on 16 vCPUs (AMD EPYC)."]}